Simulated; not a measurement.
{"film": "amorphous In–Ga oxide (In:Ga = 1:2)", "defect": "an oxygen vacancy", "series": "Oxygen vacancies in amorphous In–Ga oxide (In:Ga = 1:2), from site to site", "method": "Plane-wave PAW DFT in our DFT code, at the one k-point (¼, ¼, ¼) and at the film's own fixed lattice. r²SCAN found the structures, with the middle of a smooth cutoff at 330 eV in the searches and then at 540 eV. HSE06, DD-PBE0 and HISS are single points at those structures, at 510 eV. DD-PBE0 has 1/ε∞ = 0.284 of exact exchange, by the film's calculated ε∞, and HISS is a double range-separated hybrid. An even number of electrons was relaxed without spin, and then tested for a lower magnetic state in r²SCAN, but in the hybrids only at saddles with a narrow gap. \"HSE06, relaxed\" is no single point, but has each structure converged again in HSE06. At each charge DFT relaxed starting structures about the site, and for a full shell that stayed there a learned potential proposed more. The lowest form at the site was taken, which needn't be the lowest in the cell. Where hops were searched, it then settled, step by step, into any lower minimum that it reaches with its electrons kept, either over less than 0.2 eV or, if that minimum is no hop away, by a way no higher than its lowest hop. Values are for the settled form unless they say otherwise. A vacancy lies at that O site of the perfect film which is left over when all O are matched to those by the least movement, so it can move while trapped electrons stay on some of the same metals. An ionised one often settles at another site, and its main level then includes that move. Annealing, which wasn't done, would let an ionised one find lower sites and the glass close up further about it, and so raise its levels. A formation energy has the Fermi level at the conduction edge, counts O from ½O₂ and H from ½H₂ at rest, and has Kumagai and Oba's correction for a charge's images. A level (q/q′) is the Fermi level at which those charges tie. Levels are counted from the same method's conduction edge in the perfect cell, with its atoms at rest, so a negative one is in the gap and a positive one in the band. That edge is at Γ, from a 2×2×2 mesh. Electrons that spread over more than a quarter of the atoms are the band's, and give no value. Atoms' shares and charges, lengths and harmonic wavenumbers are r²SCAN's. A free energy adds the ideal gas and three modes for each atom that comes or goes, and no other change in the film's vibrations or edges. To see whether the glass itself had relaxed, each full shell's form was undone, with any missing O put back in the best of up to 25 holes. A form one hop away wasn't, and may include such a gain. It's the end of one of the lowest few hops, and others may end lower. In, Ga and Zn count as bonded to O within 2.65, 2.35 and 2.5 Å, and to H within 2.45, 2.2 and 2.25. A bond to O is broken or made if it passes that by 0.15 Å on both sides. Coordinates are in Å from the O, the vacant site, the H or the middle of two H.", "film's_making": "The film is modelled by 8 cubic, periodic and stoichiometric cells of 180 atoms, with no surface and no hydrogen of their own. A learned potential cooled each from a melt, at 10 K/ps from 1,900 to 700 K, at no pressure. r²SCAN relaxed the cells to zero pressure, though a cube keeps a shear stress of about 1 GPa, and aged them: it put a vacancy (neutral, and +2) or a proton at each O, or a hydride beside each metal atom, relaxed, undid that and relaxed again, and kept any form that was over 0.04 eV lower with no O–O or metal–metal bond. A wider search can still find lower ones. A sputtered or ALD film isn't made so, and its structure may differ.", "known_errors": "At 34 sites r²SCAN's search was repeated with twice the effort and another seed. Of their 60 forms, 49 kept their energy within 0.05 eV. Seven came out lower, by up to 0.4 eV (about 30% of r²SCAN's gap), and four higher, by up to 0.75. Forms in five compositions were relaxed again in cells eight times as large, in r²SCAN at the lower cutoff and with no new search. Some bare vacancies then gave their electrons to the band, and fell by 0.4 to 1.5 eV (30% of r²SCAN's gap or more), so the small cell can hold forms that a film wouldn't. They were all three neutral ones whose filled level lay within 0.3 eV of the conduction edge, three of 13 from there to 0.7, and seven of nine at +1 within 0.6, but none of 13 deeper forms. With electrons kept at the defect, 39 levels moved by 0.05 eV (root mean square; 4% of that gap), and 81 formation energies by 0.06, but 20 others, in which more than five atoms move over 0.5 Å, by 0.18 (15%). At the same structures, 16 r²SCAN levels differed in VASP by 0.04 eV, and 40 formation energies by 0.07 (root mean squares; 3 and 5% of the gap). From each method's conduction edge, 29 levels lay on average 0.57 eV higher in r²SCAN than in the RPA with G₀W₀'s edge, and 0.40 higher in HSE06 (19 and 14% of G₀W₀'s gap). DD-PBE0's and HISS's differed from the RPA's by 2 and 5% of it (root mean squares), though their gaps are 17% wider. Where the ionised vacancy barely stays at its site, how far it settles depends on the search. ", "lab_check": "We found no measured thermodynamic level or formation energy of this defect in an amorphous film, so those and their trends with composition are unchecked. In crystalline ZnO, each method makes the vacancy deep, with no stable +1 charge, as is observed. Its filled level's depth there was 32% (1.0 eV) less than its absorption peak's energy in HSE06, which misses our bar of 0.8 eV, and 9 to 11% less in DD-PBE0 and HISS. With no bar set, 53 neutral vacancies' filled levels in amorphous InGaZnO₄ were compared with the mean optical depths of states in two sorts of transistor, which were put down to vacancies only by comparison with DFT. On average HSE06's were 17 and 31% too shallow, DD-PBE0's 36 and 13% too deep, and HISS's within 15%. HSE06's gap of amorphous InGaZnO₄ is 21% under measured ones, and DD-PBE0's and HISS's are 8 to 9% over.", "cell": {"atoms": "In24 Ga48 O108", "side_Å": 13.07, "film's_density_g/cm³": 5.82}, "site": "cell 6, site 92 (Ga2), an O that was chosen at random, apart from its cell's others", "that_O_in_the_perfect_film": {"its_metals_(and_how_many_O_each_has)": "Ga at 1.79 Å (4 O), Ga at 1.83 Å (4 O)", "Bader_charge_e": -1.3, "electron's_potential_energy_over_the_mean_at_O_eV": 0.37, "atoms_within_3.5_Å_xyz": "O 0.00 0.00 0.00; Ga -1.46 0.34 0.97; Ga 0.89 1.47 -0.62; Ga 2.00 -1.45 -0.73; O 2.39 0.50 -0.86; O -2.62 0.97 -0.26; O 0.72 -1.70 -2.22; O 2.33 -1.39 1.14; O 0.26 1.64 -2.43; O -0.93 1.66 2.28; In -1.27 -2.26 -1.67; O 1.96 1.49 1.96; O -1.59 -0.36 -2.71; O -2.12 -0.78 2.25; O -0.56 -3.09 1.31; O -2.77 -2.00 -0.33; O 1.21 3.26 -0.22; Ga 0.62 1.23 3.21"}, "cell's_gap_eV": {"r²SCAN": 1.98, "HSE06": 3.03, "DD-PBE0": 4.06, "HISS": 4.0, "HSE06, relaxed": 3.09}, "calculated_static_permittivity_in_the_correction": 12.8, "charges": [{"charge": "+2", "starting_structures": "30, of which 7 went to another place or bonding", "film's_change": {"furthest_move": "Ga by 1.13 Å", "move_over_0.5_Å": "2 Ga", "bonds_broken": "1 In–O and 1 Ga–O", "bonds_made": "2 Ga–O"}, "atoms_within_3.5_Å_xyz": "Ga -1.75 0.50 1.15; O 2.03 -1.18 1.06; O 2.31 0.23 -1.26; Ga 2.00 -1.63 -0.76; O -2.60 0.95 -0.31; O -0.83 1.72 2.13; Ga 1.75 1.91 -1.23; O 0.65 -1.79 -2.17; O 0.36 1.74 -2.49; O -1.57 -0.36 -2.65; O -1.98 -0.81 2.34; O 2.01 1.59 1.94; O -2.72 -1.95 -0.32; In -1.41 -2.47 -1.80; O -0.51 -3.11 1.31", "formation_energy_eV": {"r²SCAN": 4.98, "HSE06": 5.27, "DD-PBE0": 6.22, "HISS": 6.52, "HSE06, relaxed": 5.32}, "of_which_the_images'_correction_in_r²SCAN_eV": 0.42, "a_lower_form_one_hop_away": {"hop": "the vacancy moves", "barrier_in_r²SCAN_eV": 0.5, "formation_energy_eV": {"r²SCAN": 3.99, "HSE06": 4.23, "DD-PBE0": 5.16, "HISS": 5.35, "HSE06, relaxed": 4.3}}}, {"charge": "+1", "starting_structures": "4", "trapped_electrons": {"of_the_highest_filled_level": "Ga with 3 O has 21% (and gains 0.36 e), Ga with 3 O has 20% (and gains 0.39 e)", "closest_of_those_metals": "Ga–Ga at 2.85 Å, against 3.06 in the perfect film"}, "film's_change": {"furthest_move": "O by 0.27 Å"}, "trapped_electrons'_Kohn–Sham_level_eV": {"r²SCAN": -1.81, "HSE06": -2.54, "DD-PBE0": -3.52, "HISS": -3.31, "HSE06, relaxed": -2.44}, "formation_energy_eV": {"r²SCAN": 4.31, "HSE06": 4.42, "DD-PBE0": 4.94, "HISS": 5.23, "HSE06, relaxed": 4.45}, "of_which_the_images'_correction_in_r²SCAN_eV": 0.12}, {"charge": "0", "starting_structures": "26", "trapped_electrons": {"of_the_highest_filled_level": "Ga with 3 O has 19% (and gains 0.58 e), Ga with 3 O has 19% (and gains 0.62 e)", "closest_of_those_metals": "Ga–Ga at 2.47 Å, against 3.06 in the perfect film"}, "film's_change": {"furthest_move": "Ga by 0.38 Å"}, "atoms_within_3.5_Å_xyz": "Ga -1.17 0.56 0.89; Ga 0.69 1.47 -0.47; O 2.13 0.43 -0.89; Ga 2.01 -1.54 -0.73; O 2.12 -1.27 1.14; O -2.58 0.99 -0.21; O 0.63 -1.73 -2.11; O 0.17 1.63 -2.38; O -1.86 -0.71 2.10; O -1.64 -0.41 -2.70; O -0.95 1.64 2.56; O 1.95 1.54 2.00; In -1.40 -2.44 -1.81; O -0.51 -3.13 1.32; O -2.78 -2.03 -0.40", "trapped_electrons'_Kohn–Sham_level_eV": {"r²SCAN": -1.65, "HSE06": -2.37, "DD-PBE0": -3.33, "HISS": -3.07, "HSE06, relaxed": -2.38}, "formation_energy_eV": {"r²SCAN": 3.0, "HSE06": 2.83, "DD-PBE0": 2.9, "HISS": 3.24, "HSE06, relaxed": 2.82}}], "level_(+2/0)_from_the_conduction_edge_eV": {"r²SCAN": -0.99, "HSE06": -1.22, "DD-PBE0": -1.66, "HISS": -1.64, "HSE06, relaxed": -1.25}, "that_level_with_the_lower_forms_one_hop_away_eV": {"r²SCAN": -0.5, "HSE06": -0.7, "DD-PBE0": -1.13, "HISS": -1.06, "HSE06, relaxed": -0.74}, "stable_charge_at_the_conduction_edge,_before_any_hop": {"r²SCAN": "0", "HSE06": "0", "DD-PBE0": "0", "HISS": "0", "HSE06, relaxed": "0"}, "those_methods_agree_on_it": true, "levels_with_every_charge_at_the_chosen_site_eV": {"(+2/+1)": {"r²SCAN": -0.67, "HSE06": -0.84, "DD-PBE0": -1.28, "HISS": -1.28, "HSE06, relaxed": -0.87}, "(+1/0)": {"r²SCAN": -1.32, "HSE06": -1.6, "DD-PBE0": -2.04, "HISS": -2.0, "HSE06, relaxed": -1.63}}, "correlation_energy_U_there,_the_second_electron's_level_less_the_first's_eV": {"r²SCAN": -0.65, "HSE06": -0.75, "DD-PBE0": -0.76, "HISS": -0.71, "HSE06, relaxed": -0.76}, "note_on_the_runs": "A run of rough relaxations has up to four, with the time of all and the steps of the longest.", "run_times": ["rough r²SCAN relaxations of a search, in our DFT code, 23 runs (179 to 180 atoms): 94 to 1,075 s each on 4 vCPUs (AMD EPYC, Intel Xeon).", "relaxations with a learned potential, and not DFT, 2 runs (179 atoms): 6 to 9 s each on one shared H100.", "r²SCAN relaxation and single point, in our DFT code, 4 runs (179 to 180 atoms): 217 to 472 s each on 8 vCPUs (AMD EPYC, Intel Xeon).", "single points in HSE06, DD-PBE0, HISS, with the search for lower states, in our DFT code, 3 runs (179 atoms): 43 to 175 s each on one H100.", "HSE06 relaxation and single point, in our DFT code, 4 runs (179 to 180 atoms): 26 to 58 s each on one H100.", "the molecule O₂ in each method, in our DFT code (2 atoms): 44 s on one H200.", "r²SCAN force constants by finite differences, in our DFT code (180 atoms): 207 s on 8 vCPUs (AMD EPYC).", "single points in HSE06, DD-PBE0, HISS, with the search for lower states, in our DFT code (180 atoms): 1,153 s on 16 vCPUs (Intel Xeon).", "single points in r²SCAN, HSE06, DD-PBE0, HISS, with the search for lower states, in our DFT code (180 atoms): 3,346 s on 32 vCPUs (AMD EPYC).", "single points in HSE06, with the search for lower states, in our DFT code (180 atoms): 42 s on one H100."]}